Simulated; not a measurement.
{"fragment": "AlH3(N(CH3)3)", "formula": "AlC3H12N", "covered_by": "Al*, 4 in the cell, or 3.9 a nm²", "face": "IrAl(110)", "about": "Part of a network of reactions for the thermal atomic layer deposition of IrAl on itself. The slab was cut from the crystal at rev-vdW-DF2's lattice (a = 3.006 Å), and is 6.5 Å thick, with its lowest 50% of atoms held and Al and Ir outermost. In rev-vdW-DF2 it had the lowest surface energy, by only 1 to 3%, of 8 endings of 5 low-index faces that aren't polar, each in its smallest cell, at chemical potentials midway between those of the film's equilibria with its two neighbouring solids. In rev-vdW-DF2's tests of this slab with Cl, CO and an adatom, a finer k-mesh than the energies' moved an energy of adsorption by up to 0.04 eV (2.2%), a wider cell (where the site was the same) by 0.02 eV (1.0%), and more held layers by 0.08 eV (4.1%), where the percentages are of those energies' mean size.", "method": "Plane-wave PAW DFT in our DFT code. rev-vdW-DF2 made the structures and vibrations, from starts that learned potentials proposed, and r²SCAN+rVV10, optB88-vdW and RPBE are single points on those structures. optB88-vdW is close kin to rev-vdW-DF2, so their agreement shows little. RPBE has no dispersion, so it binds large fragments too weakly, to the slab and to each other. A star marks what is adsorbed. Energies are electronic, with no zero-point energy unless they say so. PET-MAD ran with D3 dispersion. The slab is Al32Ir32, with its lowest 32 atoms held, in a cell of 1.02 nm² by 25 Å, with a dipole correction. Its k-mesh is 2×2 shifted for structures and 3×3 for energies, which are extrapolated from a Gaussian smearing of 0.2 eV. Each energy had a search for lower electronic states. rev-vdW-DF2's also tested for a magnet, and the other methods have spin only where it found one. In a bond or a structure the slab's atoms are marked (s) and the layer's (l), and z is from the slab's highest atom under the layer alone. Atoms count as bonded within 1.22 times the sum of their covalent radii plus 0.1 Å, and hollows of different stacking aren't told apart. Wavenumbers are with the slab held still, so by the reduced mass the stretch of a bond to one of its atoms is too low, by up to about half where that atom is much the lighter. The layer is held still too, so the stretch of a heavy atom's bond to one of its light atoms can be several times too low. The layer serves as the surface. Its atoms stay near their places in the lowest arrangement found in which all touch the slab, and none of the slab's moves by over about 1.8 Å. Each energy is taken against that layer alone. Whatever the equation names is added to the whole layer. Whether such a layer would form, or last at a process's temperature, isn't tested here.", "the_layer_alone_in_rev-vdW-DF2": {"copies_by_their_bonds": {"Al to 2 Al and 2 Ir": 4}}, "known_errors": ["Against 9 binding energies of H, O and small molecules on Ru, Rh and Ir, derived from measurements, the mean absolute error was 0.33 eV (29% of the mean size) in rev-vdW-DF2, 0.49 (43%) in r²SCAN+rVV10, 0.33 (29%) in optB88-vdW and 0.29 (25%) in RPBE. In rev-vdW-DF2, all of them were too strong. RPBE's error is mostly that of NH₃ and two alkanes, which it binds too weakly or not at all. In rev-vdW-DF2, 7 differences between them of over 0.2 eV (0.61 on average) were 25% off, and 100% had the right sign. So rev-vdW-DF2 missed our pass mark (0.2 eV and 25%, with differences under 50% off and 85% right in sign). Trends between faces are barely tested. No measured case had a halogen, a precursor or a large ligand, or was on Mo or a compound.", "In all 26 whole reactions that were checked against tabulated enthalpies (of metal halides, carbonyls and RuO₄), all four methods put the way from the gaseous precursor to the film too far uphill, by a mean 1.6 to 1.9 eV a molecule (47% to 57% of the mean size). Their spread doesn't show this error, and how it's shared among the steps is unknown.", "That check is of clean faces. Among spectators only two values were checked, water's binding among O on Ru and CO's barrier to burning among O on Rh (with 0.44 of a layer, against the measured 0.5), and the mean absolute error was 0.18 eV (20% of the mean size) in rev-vdW-DF2, 0.33 (37%) in r²SCAN+rVV10, 0.18 (21%) in optB88-vdW and 0.27 (30%) in RPBE. These are too few for a pass.", "A lower arrangement may exist. A fragment that is no step's reactant has seldom had such a start.", "Of 161 random states and tops on covered faces, a search twice as long from another seed found one lower by over 0.1 eV for 29 (18%), by 1.12 eV at most, and only a higher one for 25. It found one for 1 of the 2 that had none.", "In 14 random cases with no spin in the narrower cells, VASP's r²SCAN+rVV10 gave the saddles' heights over their two ends within 0.008 eV of this program's on average (1.0% of their mean size), and 0.04 eV at worst."], "search": "The learned potential PET-MAD relaxed 112 starts, and then 96 changes to the lowest. The starts brought the free molecule down onto the layer, and as that could bond its centre to the surface, 72 more were docked. Another learned potential relaxed the lowest again, with more starts. DFT relaxed 5 of the proposed structures.", "reaction": "AlH3(N(CH3)3)(g) → AlH3(N(CH3)3)*", "its_energy_eV": {"covered": {"rev-vdW-DF2": -1.97, "r²SCAN+rVV10": -2.32, "optB88-vdW": -1.96, "RPBE": -1.17, "range": "1.15 eV, 62% of their mean size (0.36 eV without RPBE)", "signs": "agree"}, "clean": {"rev-vdW-DF2": -3.66, "r²SCAN+rVV10": -4.23, "optB88-vdW": -3.49, "RPBE": -2.75}}, "rise_from_the_clean_face_eV": {"rev-vdW-DF2": 1.69, "r²SCAN+rVV10": 1.92, "optB88-vdW": 1.53, "RPBE": 1.59, "range": "0.39 eV, 23% of their mean size (0.39 eV without RPBE)", "signs": "agree"}, "in_rev-vdW-DF2": {"bonded": "Al to 3 Al and 1 Ir; H to 1 Al (×3)", "bonded_on_the_clean_face": "Al to 2 Al and 2 Ir; H to 1 Ir (×2)", "bonds_to_the_slab_Å": {"Al1–Ir(s)": [2.52], "Al1–Al(s)": [2.73, 3.11], "Al1–Al(l)": [2.75], "H15–Al(l)": [1.83], "H16–Al(s)": [1.82], "H17–Al(l)": [1.67]}, "own_bonds_Å": {"Al1–N6": 2.11, "C2–N6": 1.48, "N6–C7": 1.49, "N6–C11": 1.49, "Al1–H15": 1.82, "Al1–H16": 1.7, "Al1–H17": 1.89}, "bader_charge_e": -0.38, "bader_charges_e": {"Al1": 2.13, "C2": 0.29, "N6": -1.11, "C7": 0.27, "C11": 0.28}, "work_function_eV": {"the_layer_alone": 4.16, "with_it": 2.99}, "wavenumbers_cm-1": "52 72 87 120 168 196 241 260 291 303 306 341 409 422 492 511 626 698 798 841 912 975 980 1033 1076 1082 1089 1209 1219 1223 1231 1387 1389 1420 1421 1425 1429 1445 1449 1451 1457 1580 2906 2914 2927 2988 2992 3013 3016 3032 3054", "structure_Å": "Al1 0.00 0.00 2.22; C2 0.37 -0.19 5.18; H3 -0.30 0.68 5.22; H4 0.30 -0.76 6.12; H5 1.40 0.16 5.04; N6 -0.01 -1.06 4.04; C7 0.95 -2.19 3.94; H8 1.96 -1.80 3.74; H9 0.65 -2.85 3.12; H10 0.97 -2.76 4.89; C11 -1.37 -1.59 4.31; H12 -2.08 -0.76 4.39; H13 -1.37 -2.18 5.24; H14 -1.68 -2.24 3.47; H15 -0.60 1.64 2.72; H16 -1.63 -0.40 2.01; H17 1.55 0.70 3.03; Al(s) 0.15 1.84 -0.28; Al(s) -1.74 -0.62 0.21; Ir(s) 0.95 -0.57 -0.05; Al(l) 2.67 0.49 1.80; Al(l) -1.50 2.83 1.67"}, "doubts": ["Some of these results are doubtful; see the notes after them."], "notes_on_the_results": {"doubts": ["AlH3(N(CH3)3)* moves an atom of the slab or the layer by 0.87 Å, so it doesn't simply lie on the face as that was cut.", "On PET-MAD 23 of 112 starts of AlH3(N(CH3)3)* on the clean face broke up, so it may split as it lands. Its state is only the lowest that stayed whole."]}, "run_times": ["a search for a fragment's layers with the learned potential PET-MAD (84 atoms): 885 s on 16 vCPUs (AMD EPYC).", "anneals by molecular dynamics, and relaxations with a learned potential, and not DFT (68 atoms): 103 s on one shared H100.", "relaxations with a learned potential, and not DFT, 2 runs (68 to 85 atoms): 1 to 17 s each on one shared H100.", "rev-vdW-DF2 relaxation of a slab in our DFT code, 10 runs (68 to 85 atoms): 38 to 387 s each on 16 vCPUs (AMD EPYC, Intel Xeon).", "rev-vdW-DF2 single point on a slab in our DFT code, with a search for lower electronic states, 4 runs (68 to 85 atoms): 30 to 422 s each on 16 vCPUs (AMD EPYC, Intel Xeon).", "a search for a fragment's poses with the learned potential PET-MAD (85 atoms): 779 s on 16 vCPUs (Intel Xeon).", "r²SCAN+rVV10 single point on a slab in our DFT code, with a search for lower electronic states, 2 runs (68 to 85 atoms): 90 to 124 s each on 16 vCPUs (AMD EPYC).", "optB88-vdW single point on a slab in our DFT code, with a search for lower electronic states, 2 runs (68 to 85 atoms): 71 to 75 s each on 16 vCPUs (Intel Xeon).", "RPBE single point on a slab in our DFT code, with a search for lower electronic states, 2 runs (68 to 85 atoms): 22 to 89 s each on 16 vCPUs (AMD EPYC, Intel Xeon).", "rev-vdW-DF2 force constants of an adsorbate by finite differences in our DFT code, 3 runs (85 atoms): 570 to 1,013 s each on 16 vCPUs (Intel Xeon)."]}